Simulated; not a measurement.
{"formula": "VRhPt4", "space_group": "Cmc2_1", "property": "plasma frequency and Fermi velocity", "method": {"name": "r²SCAN", "program": "The DFT code and BoltzTraP2 26.3.1", "known_error": "In our tests on 28 metals, its plasma frequencies missed the measured ones by 13% in the median and were mostly too high, most of all in the magnets Fe and FeSn, at 1.7 and 2.6 times the measured."}, "notes": ["BoltzTraP2 interpolated the bands from 3978 irreducible k-points. The sums over the Fermi surface are at 300 K, without spin–orbit coupling. The plasma frequency is Drude's, unscreened. All electrons are taken to have one mean free path λ, which isn't calculated. Correlations that make electrons heavier are left out.", "These are the figures of the magnetic order that is given, and can change much with that order."], "caution": "The crystal's structure or ground state is in some doubt; see the notes after the results.", "values": {"plasma_frequency_eV": 3.85, "rms_fermi_velocity_1e5_m_per_s": 3.25, "resistivity_times_mean_free_path_1e-16_ohm_m2": 12.0, "lowest_plasma_frequency_eV": 3.53, "highest_plasma_frequency_eV": 4.15, "resistivity_times_mean_free_path_along_best_axis_1e-16_ohm_m2": 10.5, "resistivity_times_mean_free_path_along_worst_axis_1e-16_ohm_m2": 14.6, "spin_polarisation_of_current_percent": -2}, "structure": {"cell": {"a": 3.831, "b": 11.724, "c": 7.797}, "sites": [["V", "4a", 0, 0.1709, 0], ["Rh", "4a", 0, 0.3321, 0.2646], ["Pt", "4a", 0, 0.0021, 0.7574], ["Pt", "4a", 0, 0.173, 0.5077], ["Pt", "4a", 0, 0.3308, 0.7517], ["Pt", "4a", 0, 0.4956, 0.5075]], "relaxed_in": "r²SCAN", "starting_structure": "a calculated one from the Alexandria database"}, "ground_state": {"method": "r²SCAN", "program": "dft", "energy_above_hull_meV_per_atom": 12, "magnetic_order": "ferrimagnetic", "kind_of_order_is_decided_in_this_method": false}, "notes_on_the_results": {"notes": ["The plasma frequency is 4.15 eV along c, 3.84 along a and 3.53 along b, with a root mean square of 3.85.", "The resistivity times λ is 10.5 × 10⁻¹⁶ Ω m² along c, 11.5 along a and 14.6 along b, with a harmonic mean of 12.0.", "The mean plasma frequency is 2.69 eV for the majority spin and 2.75 eV for the minority spin, which add in squares. In these sums the two spins have 0.41 and 0.37 states per eV and atom, with root-mean-square velocities of 3.15 and 3.36 × 10⁵ m/s. With one relaxation time, the current's spin polarisation is 2%, in favour of the minority spin.", "The remaining notes are on the crystal's structure and ground state.", "DFT often gives a metal weak moments that the real one lacks, so this one's may not be real.", "Spin–orbit coupling takes the ground state's largest spin moment from 0.63 to 0.41 μB."]}, "run_times": {"this_property": ["r²SCAN single point with band energies, 20 runs (12 atoms, 640 k-points, spin-polarised): from 49 s (bands at 83 k-points) to 2.1 min (bands at 455 k-points) on 16 vCPUs (AMD EPYC), summing to 33 min.", "BoltzTraP2, band interpolation and Boltzmann transport, 4 runs (12 atoms): from 6 s (17 bands, 83 irreducible k-points) to 18 s (19 bands, 1,367 irreducible k-points) on 4 vCPUs (AMD EPYC), summing to 39 s.", "BoltzTraP2, band interpolation and Boltzmann transport (12 atoms, 19 bands, 3,978 irreducible k-points): 68 s on 32 vCPUs (AMD EPYC).", "Together these used 9.4 vCPU-hours."]}}